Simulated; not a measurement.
{"formula": "Zn2V2O7", "space_group": "C2/m", "property": "relaxed structure and formation energy", "method": {"name": "r²SCAN", "program": "dft", "known_error": "On oxides and halides in our tests, it missed measured formation enthalpies by 0.07 eV per atom and volumes by 1% on average."}, "notes": ["A learned potential took the relaxation's first steps, and DFT finished it. No distortion of lower symmetry was looked for, except any that an order of spins or orbitals brings, so the crystal may be unstable against one.", "The hull is built from a list of measured and predicted phases of these elements, in the same method. Most of those were relaxed by a learned potential and then loosely by DFT, which in a few left the potential's cell as it was.", "In our tests the cohesive energies of 22 transition metals missed by 0.4 eV per atom on average, and a compound carries its elements' errors in proportion.", "A label such as O1 counts that element's sites, in the structure's order.", "The formation energy is relative to hcp Zn, bcc V and O₂ molecules.", "In our tests on thirteen oxides of pentavalent V, the gap in r²SCAN was from 13% narrower than the measured one to 30% wider, and more often wider."], "caution": "Some of these results are doubtful; see the notes after them.", "structure": {"cell": {"a": 6.577, "b": 8.435, "c": 4.98, "beta": 105.4}, "sites": [["Zn", "4g", 0, 0.3146, 0], ["V", "4i", 0.2352, 0, 0.4004], ["O", "2c", 0, 0, 0.5], ["O", "4i", 0.4223, 0, 0.7234], ["O", "8j", 0.2223, 0.1672, 0.2091]], "relaxed_in": "r²SCAN", "before_relaxation": {"source": "a calculated one from the Materials Project", "space_group": "C2/m", "cell": {"a": 6.497, "b": 8.468, "c": 4.98, "beta": 104.79}, "sites": [["Zn", "4g", 0, 0.3144, 0], ["V", "4i", 0.239, 0, 0.3988], ["O", "2c", 0, 0, 0.5], ["O", "4i", 0.4256, 0, 0.724], ["O", "8j", 0.2234, 0.1686, 0.2086]]}}, "values": {"formation_energy_eV_per_atom": -2.221, "energy_above_hull_meV_per_atom": 23, "cohesive_energy_eV_per_atom": 5.15, "band_gap_eV": 2.4, "gap_is_direct": false, "least_direct_gap_eV": 2.61, "density_g_per_cm3": 4.3, "volume_Å3_per_atom": 12.11, "magnetic_order": "none", "dimensions_of_bonding": 3, "is_polar": false, "nearest_neighbours_Å": {"V–O": 1.69, "Zn–O": 1.99}, "neighbours": {"Zn": "6 O (2 at 1.99, 2 at 2.06 and 2 at 2.34 Å)", "V": "5 O (2 at 1.69, 2 at 1.75 and 1 at 2.49 Å) [VO₄ tetrahedron, angles 101 to 116°]", "O1": "2 V at 1.75 Å (180° apart)", "O2": "2 V at 1.75 and 2.49 Å and 2 Zn at 2.06 Å", "O3": "1 V at 1.69 Å and 2 Zn at 1.99 and 2.34 Å"}, "shortest_distances_of_other_pairs_Å": {"Zn–Zn": 3.13, "V–V": 3.36, "Zn–V": 3.36}, "lowest_mixture_of_other_formulas": [{"formula": "Zn3V2O8", "space_group": "Cmce", "share_of_atoms": 0.591, "formation_energy_eV_per_atom": -2.151, "structure_is_from": "the Materials Project"}, {"formula": "ZnV2O6", "space_group": "C2/m", "share_of_atoms": 0.409, "formation_energy_eV_per_atom": -2.33, "structure_is_from": "the Materials Project"}], "energy_above_that_mixture_meV_per_atom": 3}, "measured": ["The measured melting point is 1150 K (quoted by Sotojima et al., Materials Transactions, 2007).", "Measured: volume 12.71 Å³/atom (diffraction)."], "notes_on_the_results": {"notes": ["In a separate calculation of its elastic constants at 0 K, a strain lowered the structure's energy, so it came out mechanically unstable. These values are for it undistorted.", "The crystal lies 23 meV per atom above another structure of this formula, one from the Materials Project in space group C2/c. That structure has a formation energy of −2.244 eV per atom and 13.2 Å³ per atom, and is listed with 22 atoms in its primitive cell. On its own mesh of k-points, that structure's gap is 2.8 eV in r²SCAN. The Materials Project or the COD lists a sample in that space group.", "No moments survive from a start with parallel spins.", "The band gap is indirect, from the zone-boundary point k = (0, 0, 0.5) to the zone-boundary point k = (0, 1, 0). The least direct gap lies at the zone-boundary point k = (0, 0, 0.5). Here k is in the reciprocal axes of the conventional cell."]}, "run_times": {"relaxation_and_ground_state": ["r²SCAN single point, 2 runs (11 atoms): 13 s (288 k-points) and 16 s (80 k-points, spin-polarised) on 4 vCPUs (AMD EPYC).", "r²SCAN relaxation (11 atoms, 80 k-points, 12 steps): 46 s on 4 vCPUs (AMD EPYC).", "r²SCAN single point with band energies (11 atoms, 80 k-points, bands at 145 k-points): 5 s on 16 vCPUs (AMD EPYC).", "r²SCAN single point with band energies, 2 runs (11 atoms, 80 k-points): 7 s (bands at 11 k-points) and 10 s (bands at 68 k-points) on 4 vCPUs (AMD EPYC).", "Together these used 7.5 vCPU-minutes."]}}